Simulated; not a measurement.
{"formula": "Ca2RuIr3Ge4", "space_group": "P-4m2", "property": "Mössbauer parameters", "of": {"nucleus": "193Ir"}, "method": {"name": "r²SCAN", "program": "dft", "known_error": "These runs use's own PAW data, which differ from the ground state's."}, "notes": ["Spin–orbit coupling is left out, which can move the gradients at and beside Ir. In our tests it moved some heavy elements' by next to nothing, and Bi's in Bi₂Se₃ by over half."], "structure": {"cell": {"a": 4.259, "c": 9.927}, "sites": [["Ca", "2g", 0, 0.5, 0.2444], ["Ru", "1a", 0, 0, 0], ["Ir", "1b", 0.5, 0.5, 0], ["Ir", "2g", 0, 0.5, 0.6275], ["Ge", "1c", 0.5, 0.5, 0.5], ["Ge", "1d", 0, 0, 0.5], ["Ge", "2g", 0, 0.5, 0.8767]], "relaxed_in": "r²SCAN", "starting_structure": "a calculated one from the Alexandria database"}, "values": {"sites": {"Ir1": {"isomer_shift_mm_per_s": -0.27, "quadrupole_splitting_mm_per_s": 4.2, "Vzz_1e21_V_per_m2": 27.2, "asymmetry": 0, "Vzz_axis": "along c"}, "Ir2": {"isomer_shift_mm_per_s": 0.96, "quadrupole_splitting_mm_per_s": -1.64, "Vzz_1e21_V_per_m2": -10.6, "asymmetry": 0.08, "Vzz_axis": "along c (towards a neighbouring Ge)"}}, "mean_isomer_shift_mm_per_s": 0.55}, "ground_state": {"method": "r²SCAN", "program": "dft", "energy_above_hull_meV_per_atom": 52, "magnetic_order": "none"}, "notes_on_the_results": {"notes": ["The parameters are for atoms at rest. Velocities are for the γ ray of 73 keV. The splitting has the sign of eQVzz, for the ground level's tabulated quadrupole moment Q of +751 mb (Stone, IAEA, INDC(NDS)-0833, 2021). A site's number counts its element's sites in the structure's order.", "By Löwdin's projections in the DFT code, Ir1's d orbitals hold 8.16 electrons, and dxy + dx²−y² − (dxz + dyz)/2 − dz² is −0.24, with z along the axis of Vzz; Ir2's d orbitals hold 8.18 electrons, and dxy + dx²−y² − (dxz + dyz)/2 − dz² is 0.00, with z along the axis of Vzz. These counts move charge from anions to cations, so they compare only between sites with like neighbours, and to about 0.03 electron. A positive imbalance makes Vzz more positive, but uneven p orbitals, which aren't counted, often outweigh it.", "The isomer shift is against Ir metal, from the density at the nucleus by a straight line that is fitted to the measured shifts of 7 sites. So few sites make the known error itself unsure, and five of them are complex ions, which we calculated in salts of our own choice."]}, "run_times": {"this_property": ["r²SCAN single point with electric field gradients (10 atoms, 2,250 k-points): 1.8 min on 4 vCPUs (Intel Xeon).", "r²SCAN single point with electric field gradients on a coarser k-mesh as a check (10 atoms, 1,024 k-points): 1.9 min on 4 vCPUs (Intel Xeon).", "r²SCAN single point (10 atoms, 486 k-points): 46 s on 4 vCPUs (AMD EPYC).", "Together these used 18 vCPU-minutes."]}}